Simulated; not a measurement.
{"material": "amorphous As₂₂Ge₁₂Te₆₆", "family": "selector and phase-change alloys", "design": {"base": "Te", "second": "Ge", "second_percent": 12, "third": "As", "third_percent": 22, "fourth": null, "fourth_percent": 0}, "nominal_atomic_percent": {"As": 22.0, "Ge": 12.0, "Te": 66.0}, "method": "One cell of this glass, which learned potentials quenched from the melt and DFT then relaxed. One cell's values scatter about the glass's. The melts were cooled under a load, which was chosen to bring six trial glasses near their measured densities. So fast a quench leaves more disorder than a real glass has, and the composition may really crystallise or unmix. VASP then calculated the cells in r²SCAN+rVV10 at one k-point, without spin. A cell counts as relaxed if no force is over 0.15 eV/Å. A learned potential proposes how the ions follow a strain or a field, and directions in which it slides are pinned. That can leave one cell's modulus a fifth too high. The moduli are Voigt's averages, an upper bound. Neighbours are counted within 0.4 Å of the sum of their covalent radii but not across four-membered rings, and their means are over the atoms. The mean bond length averages each kind of bond's median. The formation energy is from the elements' crystals and molecules, whose runs had their own cutoff and k-meshes, with no correction. The electrons' responses are plain r²SCAN's. The spectrum is of independent electrons on a finer mesh, with the empty bands raised by HSE06's shift. Tauc's line is fitted where α is 100,000 to 400,000 per cm. The index is at 1550 nm, from that spectrum alone. The index leaves out the defects' absorption, below the Tauc gap or under 0.25 eV in r²SCAN. A nearly gapless cell's index can be a fifth from the others'.", "check_against_measurements": {"summary": "Against measurements on chalcogenide films and glasses, this method's mean error, and its root-mean-square error in a change, were: density 3% low and 4% (32 cases, and 1 with no value); Young's modulus 14% low and 20% (32 cases); index 7% high and 11% (18 cases); dielectric constant κ 4% high and 24% (8 cases, and 2 with no value); Tauc gap 22% low and 29% (27 cases). Over amorphous materials of all sorts, they were 1% high and 2% for 50 bond lengths, and 1% high and 13% for 53 coordination numbers. Between like materials the Tauc gap did no better than predicting no change. There were too few cases to judge dielectric constant κ. No formation energy or thermal conductivity was compared.", "properties": {"density": {"bar": "met", "least_change_taken_as_resolved": "10%"}, "Young's modulus": {"bar": "missed, with an error in a change of 20%, against a bar of 13% and 44% for predicting no change", "least_change_taken_as_resolved": "22%"}, "refractive index": {"bar": "missed, with an error in a change of 11%, against a bar of 3.5% and 22% for predicting no change", "least_change_taken_as_resolved": "13%"}, "mean bond length": {"bar": "missed, with an error in a change of 2.7% among films, against a bar of 2% and 22% for predicting no change", "least_change_taken_as_resolved": "4%"}, "mean coordination number": {"bar": "missed, with an error in a change of 13% (15% among films), against a bar of 10% and 69% for predicting no change", "least_change_taken_as_resolved": "17%"}}, "failed": {"Tauc gap, between like materials": "an error in a change of 29%, against a bar of 9% and 24% for predicting no change"}}, "atoms_in_the_cell": {"As": 22, "Ge": 12, "Te": 66}, "density_g_per_cm3": 5.372, "youngs_modulus_gpa": 22.484, "mean_coordination": 2.54, "mean_bond_length_angstrom": 2.67, "formation_energy_ev_per_atom": 0.083, "bulk_modulus_gpa": 16.96, "shear_modulus_gpa": 8.79, "failures": [], "structure_from_the_learned_potential": {"cubic_cell_side_angstrom": 14.955, "positions_angstrom": {"As": [[11.756, 9.687, 7.171], [1.506, 4.064, 12.738], [2.652, 13.831, 8.665], [2.14, 5.252, 14.768], [13.646, 8.414, 8.234], [14.088, 1.776, 13.671], [13.477, 1.361, 11.285], [13.965, 7.684, 14.512], [8.272, 2.594, 10.474], [1.812, 13.052, 10.847], [14.101, 4.245, 13.51], [1.605, 1.647, 13.391], [6.442, 2.139, 4.659], [12.494, 10.702, 0.623], [14.777, 8.044, 1.881], [11.567, 2.97, 8.467], [8.937, 12.798, 13.228], [8.4, 3.813, 6.732], [11.312, 1.633, 0.07], [13.961, 10.03, 13.71], [4.036, 5.095, 8.953], [12.227, 10.002, 11.929]], "Ge": [[12.702, 13.068, 14.934], [1.925, 13.054, 4.949], [8.846, 10.635, 5.638], [5.397, 8.356, 4.503], [3.281, 12.356, 1.373], [10.296, 6.517, 12.527], [14.231, 6.821, 5.164], [6.834, 11.021, 1.853], [5.272, 12.157, 12.928], [8.652, 9.313, 14.687], [1.49, 14.147, 1.305], [6.805, 5.656, 6.401]], "Te": [[13.268, 14.918, 6.784], [1.488, 5.28, 8.317], [4.33, 2.72, 10.241], [6.401, 10.881, 4.496], [5.726, 2.236, 2.185], [9.771, 8.204, 5.84], [12.331, 7.428, 11.138], [5.717, 13.339, 1.34], [14.388, 4.365, 1.176], [8.641, 10.349, 12.297], [4.998, 10.724, 10.506], [12.752, 6.053, 7.123], [12.621, 7.347, 3.195], [11.236, 1.721, 5.478], [9.808, 4.38, 4.642], [0.099, 14.25, 3.526], [3.078, 10.983, 14.174], [14.702, 10.698, 2.087], [12.9, 3.915, 10.638], [11.953, 14.742, 1.826], [11.484, 13.428, 12.659], [11.024, 11.56, 8.849], [6.509, 4.987, 11.352], [1.575, 7.655, 13.824], [7.608, 6.847, 4.174], [0.992, 6.763, 10.658], [4.733, 5.222, 14.573], [2.3, 1.64, 0.973], [6.527, 7.679, 8.072], [7.894, 13.633, 11.0], [10.303, 7.307, 0.048], [1.1, 5.097, 4.442], [0.184, 13.47, 14.083], [4.479, 4.777, 5.687], [4.072, 1.71, 5.849], [0.047, 2.068, 7.3], [9.164, 0.216, 6.673], [3.847, 6.541, 11.151], [14.365, 2.958, 4.564], [6.422, 1.744, 8.722], [7.698, 14.773, 4.319], [4.345, 13.909, 5.355], [12.956, 10.817, 5.113], [3.886, 14.234, 11.967], [8.159, 7.238, 11.241], [0.863, 1.313, 10.185], [4.776, 5.02, 2.449], [4.198, 8.399, 6.84], [9.41, 11.087, 1.491], [10.29, 0.975, 9.67], [6.234, 8.796, 0.621], [2.752, 10.939, 3.607], [13.871, 10.978, 10.109], [0.802, 12.54, 7.266], [4.818, 12.426, 8.141], [8.25, 11.541, 7.991], [3.591, 7.811, 2.731], [10.443, 3.888, 12.554], [0.422, 8.968, 6.194], [9.727, 4.855, 8.763], [10.603, 12.295, 4.594], [11.69, 3.77, 1.539], [2.235, 10.418, 10.622], [8.895, 1.955, 1.26], [7.562, 1.077, 12.6], [7.962, 3.686, 14.19]]}}, "structure_relaxed_by_dft": {"cubic_cell_side_angstrom": 15.011, "positions_angstrom": {"As": [[11.812, 9.934, 7.248], [1.642, 4.01, 12.653], [2.853, 13.804, 8.441], [2.27, 5.029, 14.775], [13.538, 8.332, 8.208], [14.205, 1.782, 13.755], [13.511, 1.08, 11.431], [14.199, 7.631, 14.646], [8.205, 2.37, 10.455], [1.856, 13.534, 10.713], [14.289, 4.254, 13.41], [1.654, 1.542, 13.298], [5.744, 2.549, 5.561], [12.544, 10.765, 0.519], [14.836, 8.05, 1.979], [11.534, 2.829, 8.415], [9.025, 12.836, 13.475], [8.34, 4.034, 6.85], [11.39, 1.775, 0.009], [14.153, 9.999, 13.815], [4.256, 5.111, 9.294], [12.418, 9.852, 11.987]], "Ge": [[12.758, 13.188, 14.96], [1.915, 13.057, 4.831], [8.917, 11.038, 5.745], [5.405, 8.599, 4.459], [3.268, 12.297, 1.182], [10.399, 6.524, 12.56], [14.313, 6.699, 5.221], [6.937, 11.157, 1.868], [5.167, 12.089, 12.839], [8.84, 9.308, 14.896], [1.584, 14.181, 1.158], [6.946, 6.016, 6.446]], "Te": [[12.866, 14.9, 6.797], [1.692, 5.459, 8.607], [4.331, 2.774, 10.6], [6.422, 11.144, 4.516], [5.942, 2.012, 2.981], [9.842, 8.587, 6.009], [12.452, 7.331, 11.138], [5.702, 13.338, 1.074], [14.653, 4.328, 1.082], [8.764, 10.385, 12.536], [4.764, 10.423, 10.6], [12.692, 5.977, 7.096], [12.693, 7.277, 3.258], [11.066, 1.984, 5.421], [9.464, 4.305, 4.54], [0.157, 14.313, 3.364], [2.916, 10.949, 14.043], [14.641, 10.71, 2.11], [13.109, 3.569, 10.611], [12.076, 14.926, 1.777], [11.457, 13.629, 12.737], [11.006, 11.685, 9.036], [6.782, 5.122, 11.229], [1.818, 7.555, 14.182], [7.637, 7.213, 4.193], [1.301, 7.125, 10.805], [4.896, 5.129, 14.701], [2.725, 1.459, 0.709], [6.436, 7.966, 8.137], [7.763, 13.539, 11.323], [10.382, 7.216, 0.094], [1.091, 4.906, 4.561], [0.174, 13.575, 14.013], [4.632, 4.937, 5.787], [3.297, 1.649, 6.056], [14.819, 1.834, 7.025], [8.803, 0.39, 6.143], [4.293, 6.581, 11.456], [14.085, 3.018, 4.53], [6.167, 1.594, 8.924], [7.734, 14.857, 3.704], [4.214, 14.189, 5.204], [12.999, 10.889, 5.033], [4.023, 14.376, 11.918], [8.34, 7.478, 11.259], [0.849, 0.956, 10.15], [4.812, 5.146, 2.47], [4.103, 8.273, 6.716], [9.55, 11.133, 1.637], [10.105, 0.826, 9.411], [6.368, 8.888, 0.708], [2.839, 10.955, 3.468], [13.945, 10.892, 10.142], [0.903, 12.531, 7.178], [4.84, 12.022, 8.366], [8.289, 12.02, 8.088], [3.527, 7.65, 2.827], [10.472, 3.877, 12.529], [0.353, 8.868, 6.279], [9.899, 4.891, 8.823], [10.881, 12.699, 4.939], [11.937, 3.87, 1.505], [1.73, 9.913, 10.45], [9.008, 2.161, 1.175], [7.673, 1.056, 12.699], [8.048, 3.828, 14.108]]}}, "run_times": ["melt and quench on a learned NEP in LAMMPS, and an anneal on PET-MAD-S 1.6, 6 runs (100 atoms): 917 to 946 s each on 4 vCPUs (AMD EPYC).", "r²SCAN+rVV10 relaxation in VASP, 6 runs (100 atoms): 1,250 to 2,524 s each on 16 vCPUs (AMD EPYC, Intel Xeon).", "r²SCAN response to a field in VASP, with no result, 3 runs: 172 to 4,742 s each on 16 vCPUs (AMD EPYC, Intel Xeon).", "r²SCAN+rVV10 elastic constants in VASP, 6 runs (100 atoms): 764 to 1,719 s each on 16 vCPUs (AMD EPYC, Intel Xeon).", "HSE06 levels in VASP, 4 runs (100 atoms): 144 to 234 s each on 16 vCPUs (AMD EPYC).", "r²SCAN optical spectrum in VASP, 4 runs (100 atoms): 522 to 1,032 s each on 16 vCPUs (AMD EPYC, Intel Xeon).", "r²SCAN response to a field in VASP (100 atoms): 4,067 s on 16 vCPUs (Intel Xeon).", "r²SCAN+rVV10 force constants in VASP (100 atoms): 803 s on 16 vCPUs (AMD EPYC)."]}